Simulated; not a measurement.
{"step": "CH3CCH* → CH2CCH* + H*", "face": "RuAl(110)", "about": "Part of a network of reactions for the thermal atomic layer deposition of RuAl on itself. The slab was cut from the crystal at rev-vdW-DF2's lattice (a = 2.993 Å), and is 6.3 Å thick, with its lowest 50% of atoms held and Al and Ru outermost. In rev-vdW-DF2 its surface energy is 42% above that of the lowest face that was tried, (100), at chemical potentials midway between those of the film's equilibria with its two neighbouring solids. In rev-vdW-DF2's tests of this slab with Cl, CO and an adatom, a finer k-mesh than the energies' moved an energy of adsorption by up to 0.007 eV (0.4%), a wider cell (where the site was the same) by 0.01 eV (0.6%), and more held layers by 0.05 eV (2.7%), where the percentages are of those energies' mean size. The clean slab has no moment in rev-vdW-DF2, but r²SCAN+rVV10 has a magnetic state that is 1 meV an atom lower, which isn't used.", "method": "Plane-wave PAW DFT in our DFT code. rev-vdW-DF2 made the structures and vibrations, from starts that learned potentials proposed, and r²SCAN+rVV10, optB88-vdW and RPBE are single points on those structures. optB88-vdW is close kin to rev-vdW-DF2, so their agreement shows little, and RPBE has no dispersion, so it binds large fragments too weakly. A star marks what is adsorbed. Each fragment is alone in its cell on a clean face, where a film that grows is crowded and rough. Energies are electronic, with no zero-point energy unless they say so. The slab is Al32Ru32, with its lowest 32 atoms held, in a cell of 1.01 nm² by 22.5 Å, with a dipole correction. Its k-mesh is 2×2 shifted for structures and 3×3 for energies, which are extrapolated from a Gaussian smearing of 0.2 eV. Each energy had a search for lower electronic states. rev-vdW-DF2's also tested for a magnet, and the other methods have spin only where it found one. Wavenumbers are with the slab held still, so by the reduced mass the stretch of a bond to one of its atoms is too low, by up to about half where that atom is much the lighter. Reactants and products are each at their lowest found, and apart, from runs that aren't among those timed here. Free molecules and solids were relaxed in rev-vdW-DF2 too, in cells and meshes of their own, and each method has one cutoff for them and the slab. Atoms count as bonded within 1.22 times the sum of their covalent radii plus 0.1 Å, and hollows of different stacking aren't told apart.", "search": "The learned potential PET-MAD began 18 scans and 40 guesses with the bonds half made, and refined the lowest, which it also tried at 24 other places. Another learned potential climbed from 32 copies of the lowest tops. DFT tried 3 of the lowest paths, and a lower one may exist. Moves between sites and conformers are taken to be faster than the step. One calculator jumped between all these structures, which is the likely cause of any warning on its trajectory's energy.", "known_errors": ["Against 15 barriers of small molecules on Ru, Rh, Ir and NiAl, derived from measurements (three are those of functionals that match molecular beams, one of them RPBE), the mean absolute error was 0.41 eV (46% of the mean size) in rev-vdW-DF2, 0.50 (55%) in r²SCAN+rVV10, 0.35 (39%) in optB88-vdW and 0.16 (18%) in RPBE. On average rev-vdW-DF2 put the 7 from the gas 0.56 eV (77%) too low, the 5 splittings on the surface 0.29 eV (31%) too low and the 3 recombinations 0.28 eV (22%) too high. In rev-vdW-DF2, 29 differences between them of over 0.2 eV (0.87 on average) were 58% off, and 86% had the right sign. So rev-vdW-DF2 missed our pass mark (0.2 eV and 25%, with differences under 50% off and 85% right in sign). RPBE met it. Trends between faces are barely tested. No measured case had a halogen, a precursor or a large ligand, or was on Mo or a silicide.", "A random 162 steps were searched again on PET-MAD alone, about three times as hard and from another seed. In rev-vdW-DF2 its top was over 0.1 eV lower (about 14% of a typical barrier) in 24, and that much higher in 11. Only 10 of the lower ones were converged saddles that lead to the products, and those were at most 0.5 eV lower.", "As a test of the program alone, VASP made r²SCAN+rVV10 single points on the same structures for 1099 steps of smaller fragments without spin. Its barriers differed from our DFT code's by a mean 0.004 eV (0.6% of their mean size), and by at most 0.03."], "outcome": "The top is a saddle that was converged on DFT's forces, with a negative curvature along its mode. DFT relaxations from its two sides gave the structures before and after it. Those could stop at 0.05 eV/Å, so either may be a shelf and no true minimum.", "top_above_the_reactants_eV": {"rev-vdW-DF2": 0.88, "r²SCAN+rVV10": 0.85, "optB88-vdW": 0.96, "RPBE": 0.94, "range": "0.11 eV, 12% of their mean size (0.11 eV without RPBE)"}, "top_above_the_free_molecule_eV": {"rev-vdW-DF2": -2.17, "r²SCAN+rVV10": -2.5, "optB88-vdW": -1.94, "RPBE": -1.16, "range": "1.34 eV, 69% of their mean size (0.56 eV without RPBE)", "signs": "agree"}, "reaction_energy_eV": {"rev-vdW-DF2": 0.31, "r²SCAN+rVV10": 0.26, "optB88-vdW": 0.38, "RPBE": 0.39, "range": "0.13 eV, 39% of their mean size (0.12 eV without RPBE)", "signs": "agree"}, "rates": {"about": "By transition-state theory, at kT/h over the highest in free energy of the top and the two sides, with no tunnelling, diffusion or count of equivalent paths. Where two fragments meet, a constant is per site, and is to be multiplied by both coverages. The adsorbate's atoms vibrate harmonically on a rigid slab, with imaginary modes and those under 50 cm⁻¹ raised to that, which understates the entropy of what is loosely bound.", "°C": [200, 300, 400], "forward": {"rev-vdW-DF2_zero_point_change_to_the_top_eV": -0.15, "rev-vdW-DF2_prefactor_over_the_top_at_300_°C_per_s": "5.4e+12", "log10_rate_constant_per_s": {"rev-vdW-DF2": [4.9, 6.4, 7.4], "r²SCAN+rVV10": [5.2, 6.6, 7.6], "optB88-vdW": [4.1, 5.6, 6.7], "RPBE": [4.3, 5.8, 6.9], "range": [1.1, 1.0, 0.9], "range_without_RPBE": [1.1, 1.0, 0.9]}}, "backward": {"rev-vdW-DF2_zero_point_change_to_the_top_eV": -0.01, "rev-vdW-DF2_prefactor_over_the_top_at_300_°C_per_s": "1.0e+13", "log10_rate_constant_per_s": {"rev-vdW-DF2": [7.0, 8.1, 8.9], "r²SCAN+rVV10": [6.7, 7.8, 8.7], "optB88-vdW": [6.8, 8.0, 8.7], "RPBE": [7.2, 8.2, 9.0], "range": [0.5, 0.4, 0.3], "range_without_RPBE": [0.3, 0.3, 0.2]}}, "from_the_gas": {"about": "Of an ideal gas that is trapped at every collision, and then either leaves or takes this step, on 15 sites a nm².", "collisions_per_site_and_s_at_10_Pa": [13000.0, 12000.0, 11000.0], "log10_chance_per_collision": {"rev-vdW-DF2": [0.0, 0.0, 0.0], "r²SCAN+rVV10": [0.0, 0.0, 0.0], "optB88-vdW": [0.0, 0.0, 0.0], "RPBE": [0.0, 0.0, 0.0], "range": [0.0, 0.0, 0.0], "range_without_RPBE": [0.0, 0.0, 0.0]}}}, "in_rev-vdW-DF2": {"apart": {"CH3CCH*": "C to 1 Al and 2 Ru (×2)", "CH2CCH*": "C to 2 Al and 1 Ru (×2); C to 1 Ru", "H*": "H to 2 Ru"}, "along_the_path": {"before": {"eV_against_the_top_on_the_structures_mesh": -0.46, "parting_C4–H7_Å": 1.1, "bonded": "C to 2 Al and 1 Ru (×2)"}, "top": {"eV_against_the_top_on_the_structures_mesh": 0.0, "parting_C4–H7_Å": 1.64, "bonded": "C to 2 Al and 1 Ru (×2); C to 1 Ru; H to 1 Ru"}, "after": {"eV_against_the_top_on_the_structures_mesh": -0.12, "parting_C4–H7_Å": 2.21, "bonded": "C to 2 Al and 1 Ru (×2); C to 1 Ru; H to 1 Ru"}}, "at_the_top": {"bonds_to_the_slab_Å": {"C1–Ru(s)": [2.06], "C1–Al(s)": [2.3, 2.3], "C3–Ru(s)": [2.03], "C3–Al(s)": [2.27, 2.27], "C4–Ru(s)": [2.23], "H7–Ru(s)": [1.67]}, "own_bonds_Å": {"C1–H2": 1.1, "C1–C3": 1.39, "C3–C4": 1.43, "C4–H5": 1.09, "C4–H6": 1.09}, "bader_charge_e": -1.17, "bader_charges_e": {"C1": -0.52, "H2": 0.06, "C3": -0.64, "C4": -0.06, "H5": 0.05, "H6": 0.05, "H7": -0.12}, "work_function_eV": {"clean": 4.91, "with_it": 4.36}, "d_band_centre_of_the_bonded_atoms_when_clean_eV": -0.83, "largest_move_of_a_slab_atom_Å": 0.19, "wavenumbers_cm-1": "765i 144 220 254 281 318 397 454 595 773 834 931 1024 1033 1080 1396 1466 1818 2945 2991 3065", "structure_Å": "C1 0.00 0.00 1.56; H2 0.39 -0.28 2.55; C3 -1.13 0.80 1.53; C4 -2.09 1.48 2.36; H5 -1.76 2.37 2.89; H6 -2.83 0.87 2.89; H7 -3.20 2.28 1.46; Al(s) 0.31 1.68 0.01; Al(s) -1.48 -0.85 0.01; Ru(s) 1.13 -0.80 0.03; Ru(s) -2.35 1.66 0.15"}}, "notes": ["No barrier was sought between the gas and its adsorbed state."], "run_times": ["a search for a fragment's poses with the learned potential PET-MAD (71 atoms): 344 s on 16 vCPUs (AMD EPYC).", "a search for a step's saddles with the learned potential PET-MAD (71 atoms): 617 s on 16 vCPUs (Intel Xeon).", "rev-vdW-DF2 search for a saddle and its ends in our DFT code, with the learned potential PET-MAD choosing the steps, 2 runs (71 atoms): 236 to 547 s each on 16 vCPUs (AMD EPYC).", "rev-vdW-DF2 relaxation of a slab in our DFT code (64 atoms): 22 s on 16 vCPUs (AMD EPYC).", "rev-vdW-DF2 single point on a slab in our DFT code, with a search for lower electronic states, 3 runs (64 to 71 atoms): 40 to 566 s each on 16 vCPUs (Intel Xeon).", "r²SCAN+rVV10 single point on a slab in our DFT code, with a search for lower electronic states, 2 runs (64 to 71 atoms): 60 to 158 s each on 16 vCPUs (AMD EPYC).", "optB88-vdW single point on a slab in our DFT code, with a search for lower electronic states, 2 runs (64 to 71 atoms): 37 to 61 s each on 16 vCPUs (AMD EPYC, Intel Xeon).", "RPBE single point on a slab in our DFT code, with a search for lower electronic states, 2 runs (64 to 71 atoms): 22 to 64 s each on 16 vCPUs (Intel Xeon).", "searches for saddles and their ends with a learned potential, and not DFT (71 atoms): 20 s on one shared H100.", "rev-vdW-DF2 force constants of an adsorbate by finite differences in our DFT code, 2 runs (71 atoms): 219 to 523 s each on 16 vCPUs (AMD EPYC, Intel Xeon)."]}